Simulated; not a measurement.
{"material": "amorphous SiO₂/largely crystalline HfO₂ with an oxide layer of 75% Lu and 25% Sr", "family": "dipole layers between amorphous silica and largely crystalline hafnia", "design": {"dopant": "Lu", "codopant": "Sr", "share": 25}, "added_cations_1e14_per_cm2": {"Lu": 5.44, "Sr": 1.81}, "method": "Learned potentials made this structure. NEP89 quenched the two films, and PET-MAD relaxed them, and then, with every mass set to 25 u, melted the middle of the stack at 5000 K, held it at 3200 K for 4.5 ps, cooled it to 1400 K in 9 ps and then to 100 K, and relaxed it. r²SCAN at 500 eV (PAW, Γ point, dipole correction) then relaxed it for up to 12 steps, towards 0.12 eV/Å. Atoms tagged 0 stayed where the potentials put them, and those tagged 2 moved as one body. The undoped stacks' and crystalline oxides' values were calculated beforehand in the DFT code, with the same PAW files. A threshold shift is the vacuum step of a blank, which is the same stack with a layer of HfO₂, less this stack's.", "check_against_measurements": "This method missed its check: for six elements, differences between mean shifts were 0.32 V off, where 0.25 was allowed and predicting no change gives 0.44. That supports a large change's direction, and not its size. The other quantities are unchecked. No measured shift was compared for Lu. Measured with Sr alone, in other stacks: the most negative of five caps of unknown dose (Kirsch et al., Applied Physics Letters, 2008), whose shifts were 0.25 to 0.6 V in size (Sivasubramani et al., VLSI Symposium 2007).", "limits": "There is no silicon channel, gate metal or fixed charge, and the layer was put at the interface by hand. The potentials have no explicit long-range electrostatics. PET-MAD's energies favour large dipoles more than r²SCAN's do, so it probably exaggerates differences between layers. The slab's free faces can set its gap. The melt's height is fixed by an assumed volume for each oxide, which the added thickness mostly repeats.", "note": "This is one small glass. Its step scatters from glass to glass by 0.6 to 1.2 V, depending on the layer, so only the mean of many is a prediction. A state's shares are as the DFT code divides it among the atoms, and another division would give other shares.", "zero_of_the_shifts": "The blank only adds HfO₂ to HfO₂, which should shift nothing, yet its vacuum step lies 0.26 ± 0.05 V from that of the stack with no layer, for an unknown cause. So the zero of these shifts is unsure by about that much, and those from the blank were mostly more negative than the measured ones.", "threshold_shift_of_all_cells_V": {"mean": -0.418, "standard_error": 0.079, "cells": 126, "mean_from_the_stack_with_no_layer": -0.154}, "r2SCAN": {"vacuum_step_hafnia_less_silica_eV": -0.342, "slab_gap_eV": 4.133, "highest_filled_state_shares": {"Si": 0.0, "O": 0.94, "Hf": 0.03, "Sr": 0.0, "Lu": 0.02}, "lowest_empty_state_shares": {"Si": 0.01, "O": 0.41, "Hf": 0.57, "Sr": 0.0, "Lu": 0.01}, "threshold_shift_V": -1.264, "largest_force_left_eV_per_angstrom": 2.609, "dopants": {"Lu": {"effective_coordination_number": 4.88, "oxygen_bond_angstrom": 2.189, "share_of_its_oxygens_on_Si": 0.46, "share_of_its_oxygens_on_Hf": 0.5}, "Sr": {"effective_coordination_number": 4.53, "oxygen_bond_angstrom": 2.519, "share_of_its_oxygens_on_Si": 0.73, "share_of_its_oxygens_on_Hf": 0.18}}, "Si_O_Si_bridges": 41, "oxygens_on_one_Si": 14, "O_O_bonds": 0}, "structure_from_the_learned_potentials": {"cell_angstrom": [10.5, 10.5, 29.0], "elements": "Si Si O O Si O O Si O Si Si Si O O O O Si Si O O O O Si O O O O O Si O Si O O O O O Si O Si O Si O O O O O O O O O Si O Si Si Si Si O Si O O O O O Si Si O O O O O O Si O Hf O Hf O O O O O O O O O Hf O Hf Hf O O O O O O Hf Hf O Hf Hf O O O O O O Hf Hf O Hf Hf Hf O O Hf O Hf O O Hf O Hf O O Hf Hf O Hf O O O O O O Hf O O O O Hf O Hf O O Sr O O O Lu O Lu O O O O Sr O Lu Lu O Lu Lu O", "tags": "0110000100011010001011010101101001010110101110000001011100011110110101012221211111212112122112121111211222211121222122222222121122211122112211111111111111111111111", "positions_angstrom": [[4.136, 7.156, 6.258], [2.493, 9.903, 12.753], [5.004, 4.197, 11.016], [8.192, 3.64, 8.576], [0.783, 10.255, 5.91], [3.46, 0.611, 8.942], [5.888, 6.121, 8.476], [0.491, 1.738, 17.083], [10.328, 5.417, 7.854], [1.398, 2.364, 6.403], [1.23, 7.497, 5.829], [7.049, 7.091, 12.588], [8.944, 9.344, 11.378], [1.045, 3.868, 5.979], [3.033, 2.732, 10.251], [9.166, 0.664, 8.775], [3.33, 0.616, 7.334], [4.938, 7.411, 8.873], [1.472, 2.362, 18.256], [4.761, 0.127, 6.795], [8.317, 6.869, 18.254], [7.718, 4.077, 11.128], [5.347, 4.935, 7.454], [2.496, 8.432, 11.93], [4.253, 4.158, 8.363], [6.267, 8.453, 12.892], [7.31, 9.97, 7.011], [1.482, 6.993, 9.707], [9.15, 7.835, 10.89], [4.71, 5.647, 6.138], [8.91, 3.881, 10.043], [0.608, 2.029, 7.784], [0.932, 1.259, 5.274], [1.117, 0.797, 10.049], [3.703, 7.352, 7.816], [2.143, 5.847, 11.67], [5.804, 9.42, 7.079], [8.444, 9.382, 14.833], [0.458, 5.605, 11.695], [8.168, 1.87, 6.629], [10.465, 1.528, 9.204], [9.794, 10.191, 6.506], [3.227, 0.397, 11.591], [5.626, 2.056, 9.71], [8.112, 6.623, 13.713], [0.265, 6.257, 5.385], [1.03, 7.616, 7.458], [5.348, 8.243, 6.011], [2.071, 10.156, 6.928], [5.714, 8.797, 8.583], [7.937, 3.423, 7.002], [9.831, 2.573, 10.258], [8.584, 0.428, 7.253], [2.692, 1.142, 10.262], [4.547, 3.222, 9.748], [2.603, 7.23, 10.861], [6.418, 3.913, 6.826], [10.377, 4.962, 6.292], [2.784, 7.264, 5.401], [4.16, 7.302, 10.305], [10.27, 7.102, 11.881], [10.07, 5.028, 10.416], [7.627, 1.011, 12.704], [0.256, 6.779, 8.623], [6.961, 1.872, 13.923], [7.697, 7.096, 11.091], [2.973, 2.084, 6.705], [9.516, 7.568, 9.316], [0.846, 8.879, 5.058], [0.352, 4.79, 13.052], [8.918, 4.305, 6.048], [6.325, 4.263, 11.934], [3.503, 0.289, 23.877], [10.123, 7.286, 22.414], [5.989, 2.037, 22.114], [9.199, 5.647, 19.447], [5.987, 5.536, 22.121], [4.294, 7.26, 20.244], [9.798, 9.199, 18.096], [8.171, 3.914, 18.647], [4.733, 1.416, 17.312], [3.408, 9.999, 14.086], [0.738, 9.035, 22.122], [6.078, 5.728, 12.664], [0.736, 5.537, 22.127], [8.467, 8.361, 16.837], [0.269, 5.447, 18.239], [2.21, 2.037, 23.506], [8.552, 3.274, 16.575], [8.752, 3.785, 23.882], [8.712, 2.042, 21.918], [8.206, 2.167, 14.924], [7.063, 9.84, 17.094], [3.465, 2.044, 21.922], [4.872, 0.022, 20.189], [10.123, 3.786, 22.411], [5.76, 0.163, 18.327], [6.665, 7.48, 16.006], [8.762, 2.127, 19.706], [5.711, 3.468, 18.31], [5.988, 9.036, 22.118], [1.812, 8.313, 18.776], [2.306, 3.983, 20.238], [3.464, 9.034, 21.925], [3.501, 3.786, 23.88], [8.71, 5.536, 21.926], [2.209, 5.535, 23.51], [0.264, 9.213, 19.729], [2.893, 3.152, 15.492], [1.066, 6.997, 17.374], [2.209, 9.035, 23.509], [2.113, 4.127, 17.022], [8.752, 0.289, 23.872], [8.75, 7.286, 23.884], [7.458, 9.035, 23.506], [2.017, 0.06, 20.031], [10.126, 0.287, 22.405], [6.31, 3.785, 23.932], [3.46, 5.536, 21.924], [7.46, 2.037, 23.502], [3.5, 7.286, 23.879], [4.876, 0.287, 22.408], [6.313, 0.288, 23.932], [1.06, 3.785, 23.938], [3.791, 5.271, 19.736], [7.458, 5.535, 23.509], [1.34, 0.659, 16.297], [1.752, 2.173, 20.239], [1.063, 0.287, 23.932], [1.06, 7.288, 23.942], [6.31, 7.287, 23.934], [5.56, 5.507, 18.469], [3.759, 3.735, 18.08], [0.206, 3.17, 16.299], [4.872, 3.786, 22.406], [8.712, 9.032, 21.924], [10.011, 0.572, 20.286], [4.597, 5.9, 15.389], [0.738, 2.038, 22.118], [4.873, 7.284, 22.408], [6.541, 3.692, 16.461], [3.499, 9.082, 19.778], [8.699, 5.034, 15.771], [10.121, 3.534, 20.3], [3.043, 4.943, 13.878], [5.077, 3.813, 20.318], [10.217, 7.619, 15.999], [4.474, 9.034, 17.969], [6.362, 9.409, 14.815], [6.867, 1.746, 19.091], [9.408, 10.316, 13.229], [0.973, 10.342, 13.019], [6.347, 3.325, 13.292], [5.757, 1.011, 14.586], [1.49, 5.717, 15.752], [6.5, 0.073, 10.787], [10.148, 7.325, 20.304], [4.856, 6.971, 17.191], [3.391, 1.105, 15.622], [9.479, 1.608, 17.772], [10.021, 6.032, 14.589], [6.619, 5.458, 15.075], [2.876, 6.075, 17.891]]}, "structure_after_r2SCAN": {"cell_angstrom": [10.5, 10.5, 29.0], "elements": "Si Si O O Si O O Si O Si Si Si O O O O Si Si O O O O Si O O O O O Si O Si O O O O O Si O Si O Si O O O O O O O O O Si O Si Si Si Si O Si O O O O O Si Si O O O O O O Si O Hf O Hf O O O O O O O O O Hf O Hf Hf O O O O O O Hf Hf O Hf Hf O O O O O O Hf Hf O Hf Hf Hf O O Hf O Hf O O Hf O Hf O O Hf Hf O Hf O O O O O O Hf O O O O Hf O Hf O O Sr O O O Lu O Lu O O O O Sr O Lu Lu O Lu Lu O", "tags": "0110000100011010001011010101101001010110101110000001011100011110110101012221211111212112122112121111211222211121222122222222121122211122112211111111111111111111111", "positions_angstrom": [[4.136, 7.156, 6.258], [2.469, 9.855, 12.695], [4.973, 4.225, 10.869], [8.192, 3.64, 8.576], [0.783, 10.255, 5.91], [3.46, 0.611, 8.942], [5.888, 6.121, 8.476], [-0.414, 1.502, 16.693], [10.328, 5.417, 7.854], [1.398, 2.364, 6.403], [1.23, 7.497, 5.829], [6.869, 7.304, 12.388], [9.11, 9.421, 11.511], [1.045, 3.868, 5.979], [3.02, 2.71, 10.247], [9.166, 0.664, 8.775], [3.33, 0.616, 7.334], [4.938, 7.411, 8.873], [0.757, 1.826, 17.761], [4.761, 0.127, 6.795], [7.907, 6.615, 17.679], [7.746, 4.304, 10.99], [5.347, 4.935, 7.454], [2.364, 8.448, 11.833], [4.253, 4.158, 8.363], [5.947, 8.588, 12.582], [7.31, 9.97, 7.011], [1.51, 6.925, 9.681], [9.195, 7.962, 10.918], [4.71, 5.647, 6.138], [8.949, 3.939, 9.986], [0.608, 2.029, 7.784], [0.932, 1.259, 5.274], [1.098, 0.778, 10.047], [3.703, 7.352, 7.816], [2.104, 5.838, 11.686], [5.804, 9.42, 7.079], [7.968, 9.464, 14.587], [0.43, 5.6, 11.588], [8.168, 1.87, 6.629], [10.46, 1.54, 9.207], [9.794, 10.191, 6.506], [3.179, 0.383, 11.59], [5.616, 2.021, 9.665], [7.818, 6.841, 13.592], [0.265, 6.257, 5.385], [1.03, 7.616, 7.458], [5.348, 8.243, 6.011], [2.071, 10.156, 6.928], [5.714, 8.797, 8.583], [7.937, 3.423, 7.002], [9.883, 2.647, 10.219], [8.584, 0.428, 7.253], [2.674, 1.122, 10.253], [4.53, 3.177, 9.695], [2.599, 7.191, 10.847], [6.418, 3.913, 6.826], [10.377, 4.962, 6.292], [2.784, 7.264, 5.401], [4.148, 7.297, 10.298], [10.19, 7.042, 11.891], [10.101, 5.101, 10.264], [7.948, 1.276, 12.357], [0.256, 6.779, 8.623], [6.966, 1.954, 13.422], [7.668, 7.366, 10.964], [2.973, 2.084, 6.705], [9.598, 7.672, 9.341], [0.846, 8.879, 5.058], [0.174, 4.649, 12.823], [8.918, 4.305, 6.048], [6.307, 4.422, 11.705], [2.665, 0.07, 23.489], [9.285, 7.068, 22.025], [5.151, 1.818, 21.725], [8.498, 5.45, 19.062], [5.149, 5.318, 21.732], [3.513, 7.066, 19.904], [8.965, 9.123, 17.769], [7.367, 3.753, 18.366], [3.957, 1.031, 16.683], [3.404, 9.782, 14.039], [-0.1, 8.816, 21.733], [5.968, 5.889, 12.343], [-0.102, 5.319, 21.738], [7.859, 8.286, 16.305], [-0.393, 5.091, 17.94], [1.372, 1.819, 23.117], [7.892, 3.258, 16.288], [7.914, 3.567, 23.494], [7.874, 1.824, 21.53], [7.887, 2.032, 14.726], [6.333, 9.718, 16.707], [2.627, 1.825, 21.533], [4.059, -0.176, 19.784], [9.285, 3.568, 22.022], [4.953, -0.039, 17.897], [6.038, 7.403, 15.659], [7.911, 1.911, 19.363], [5.082, 3.382, 17.949], [5.15, 8.817, 21.73], [1.001, 8.131, 18.403], [1.552, 3.69, 19.543], [2.626, 8.816, 21.536], [2.663, 3.568, 23.492], [7.872, 5.317, 21.537], [1.371, 5.317, 23.122], [-0.545, 9.024, 19.366], [2.041, 2.76, 15.255], [0.36, 6.707, 17.102], [1.371, 8.816, 23.12], [1.364, 3.842, 16.819], [7.914, 0.071, 23.484], [7.912, 7.068, 23.495], [6.62, 8.816, 23.118], [1.203, -0.168, 19.705], [9.288, 0.068, 22.017], [5.472, 3.567, 23.543], [2.622, 5.317, 21.535], [6.622, 1.819, 23.114], [2.662, 7.067, 23.49], [4.038, 0.069, 22.019], [5.475, 0.07, 23.543], [0.222, 3.566, 23.549], [3.071, 5.089, 19.348], [6.62, 5.317, 23.12], [0.192, 0.436, 15.756], [0.862, 1.916, 19.821], [0.225, 0.069, 23.543], [0.222, 7.07, 23.553], [5.472, 7.068, 23.546], [4.864, 5.405, 18.144], [3.169, 3.512, 17.584], [-0.511, 2.983, 16.044], [4.034, 3.568, 22.018], [7.874, 8.814, 21.535], [9.202, 0.39, 19.91], [4.067, 5.731, 14.964], [-0.1, 1.82, 21.73], [4.035, 7.066, 22.019], [5.909, 3.631, 16.08], [2.712, 8.87, 19.399], [8.169, 4.884, 15.317], [9.374, 3.251, 19.907], [2.619, 4.427, 13.694], [4.316, 3.621, 19.931], [9.756, 7.54, 15.634], [3.678, 8.806, 17.594], [5.685, 9.616, 14.486], [6.043, 1.569, 18.673], [9.376, 10.524, 13.453], [1.074, 10.436, 13.254], [6.384, 3.487, 13.043], [5.693, 0.977, 13.501], [0.868, 5.401, 15.522], [6.472, 0.054, 10.898], [9.368, 7.12, 19.921], [4.158, 6.794, 16.756], [2.398, 0.744, 15.344], [8.633, 1.464, 17.45], [9.621, 5.909, 14.27], [6.133, 5.472, 14.692], [2.198, 5.892, 17.581]]}, "run_times": ["melt and quench of 2 cells with the learned potential PET-MAD, 64 runs (163 atoms): 2,035 to 5,457 s each on 4 vCPUs (AMD EPYC, Intel Xeon).", "r²SCAN relaxation, 127 runs (163 atoms): 138 to 1,285 s each on 16 vCPUs (AMD EPYC, Intel Xeon).", "HSE06 single point, 4 runs (163 atoms): 678 to 1,212 s each on 16 vCPUs (Intel Xeon)."]}